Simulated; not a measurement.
{"formula": "GdCr4Al8", "space_group": "I4/mmm", "property": "plasma frequency and Fermi velocity", "method": {"name": "r²SCAN", "program": "The DFT code and BoltzTraP2 26.3.1", "known_error": "In our tests on 28 metals, its plasma frequencies missed the measured ones by 13% in the median and were mostly too high, most of all in the magnets Fe and FeSn, at 1.7 and 2.6 times the measured."}, "notes": ["BoltzTraP2 interpolated the bands from 357 irreducible k-points. The sums over the Fermi surface are at 300 K, without spin–orbit coupling. The plasma frequency is Drude's, unscreened. All electrons are taken to have one mean free path λ, which isn't calculated. Correlations that make electrons heavier are left out.", "These are the figures of the magnetic order that is given, and can change much with that order.", "The remaining notes are on the crystal's structure and ground state.", "r²SCAN puts the magnetic metals Cr, Fe and Co too low in energy beside many of their compounds, so one that has been made can seem unstable, most of all where that element is among its competing phases.", "r²SCAN can give a metal moments that are too large, or that the real one lacks, and can choose the wrong order."], "caution": "The crystal's structure or ground state is in some doubt; see the notes after the results.", "structure": {"cell": {"a": 9.035, "c": 5.194}, "sites": [["Gd", "2a", 0, 0, 0], ["Cr", "8f", 0.25, 0.25, 0.25], ["Al", "8i", 0.3491, 0, 0], ["Al", "8j", 0.2742, 0.5, 0]], "relaxed_in": "r²SCAN", "starting_structure": "a calculated one from the Materials Project"}, "values": {"plasma_frequency_eV": 2.09, "rms_fermi_velocity_1e5_m_per_s": 3.23, "resistivity_times_mean_free_path_1e-16_ohm_m2": 37.8, "lowest_plasma_frequency_eV": 1.59, "highest_plasma_frequency_eV": 2.3, "resistivity_times_mean_free_path_along_best_axis_1e-16_ohm_m2": 31.9, "resistivity_times_mean_free_path_along_worst_axis_1e-16_ohm_m2": 60.1}, "ground_state": {"method": "r²SCAN", "program": "dft", "energy_above_hull_meV_per_atom": 2, "magnetic_order": "antiferromagnetic"}, "notes_on_the_results": {"notes": ["The plasma frequency is 2.30 eV in the ab plane and 1.59 along c, with a root mean square of 2.09. On their own k-mesh, these sums have 0.26 states per eV and atom at the Fermi level.", "The resistivity times λ is 31.9 × 10⁻¹⁶ Ω m² in the ab plane and 60.1 along c, with a harmonic mean of 37.8.", "The remaining notes are on the crystal's structure and ground state.", "In its magnetic order, a distortion shifts atoms by up to 0.03 Å, which is averaged out in the structure that is given."]}, "run_times": {"this_property": ["r²SCAN single point with band energies, 7 runs (26 atoms, 250 k-points, spin-polarised): from 50 s (bands at 30 k-points) to 3.8 min (bands at 357 k-points) on 16 vCPUs (AMD EPYC), summing to 16 min.", "BoltzTraP2, band interpolation and Boltzmann transport, 4 runs (26 atoms, 14 bands): from 3 s (30 irreducible k-points) to 4 s (357 irreducible k-points) on 4 vCPUs, summing to 13 s.", "Together these used 4.4 vCPU-hours."]}}